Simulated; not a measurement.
{"formula": "Tm2Ni3Si5", "space_group": "Ibam", "property": "optical response and colour of a metal", "method": {"name": "r²SCAN", "program": "our DFT code", "known_error": "In our tests on 21 metals, its reflectance near 633 nm missed the measured one by 4 percentage points in the median, but by 19 to 28 in copper, TiN and AuAl₂, and in an earlier test by 38 in VN."}, "notes": ["The spectrum is that of independent particles, without local fields or spin–orbit coupling. The free electrons' damping isn't calculated, but taken as 0.1 eV. The transitions between bands are smeared by 0.1 eV, and their lifetimes, which would smooth peaks and dips, are left out.", "A reflectance is a flat surface's at normal incidence, and the colour is that of its mirror reflection in daylight. They and ε are means over polarisations. The film is free-standing and has that mean ε, and the sunlight is AM1.5G. The sphere is far smaller than the wavelength, and a value for a range is a mean over photon energy.", "The 4f electrons of Tm are held in the core, so every transition from or to them is missing.", "The lowest plasmon is taken as the first energy at which ε₁ rises through zero with an ε₂ under 2, or under 5 if that zero is sharp. The strongest peak of energy loss can lie far higher. Over 8 eV ε₁ often grazes zero, so the plasmon can be many eV wide, and another zero could have counted. Its energy hasn't been tested against measurement.", "The remaining notes are on the crystal's structure and ground state.", "Tm is calculated as trivalent, with its 4f electrons held in the core, so their moment and levels are left out. Its PAW file is pslibrary's, regenerated with an added f projector that was set by agreement with VASP."], "structure": {"cell": {"a": 9.514, "b": 10.929, "c": 5.58}, "sites": [["Tm", "8j", 0.236, 0.3686, 0], ["Ni", "4a", 0, 0, 0.25], ["Ni", "8j", 0.1146, 0.634, 0], ["Si", "4b", 0.5, 0, 0.25], ["Si", "8g", 0, 0.2348, 0.25], ["Si", "8j", 0.1521, 0.1074, 0]], "relaxed_in": "r²SCAN", "starting_structure": "a calculated one from the Materials Project"}, "values": {"unscreened_plasma_energy_of_free_electrons_eV": 3.41, "least_unscreened_plasma_energy_over_polarisations_eV": 2.77, "polarisation_of_plasmon_and_onset": "along c", "lowest_plasmon_eV": 18.48, "interband_onset_eV": null, "reflectance_percent": {"450 nm": 48, "550 nm": 48, "633 nm": 48, "650 nm": 49}, "permittivity_at_633_nm": {"ε1": 3.9, "ε2": 17}, "interband_ε2": {"0.5 eV": 61, "0.75 eV": 46, "1 eV": 36, "1.25 eV": 27, "1.5 eV": 21, "2 eV": 17, "3 eV": 16, "5 eV": 11}, "colour_CIELAB": {"L*": 75, "a*": 1, "b*": 0, "C*": 1}, "sunlight_absorbed_by_an_opaque_piece_percent": 45, "daylight_through_a_10_nm_film_percent": 25, "width_of_hyperbolic_range_eV": 0.0, "absorption_of_a_small_sphere_in_water_um2_per_um3": {"400 to 700 nm": 13, "700 to 1350 nm": 5.9}, "mean_interband_ε2_from_800_to_2500_nm": 36}, "ground_state": {"method": "r²SCAN", "program": "our DFT code", "energy_above_hull_meV_per_atom": 0, "magnetic_order_without_4f_moments": "none"}, "notes_on_the_results": {"notes": ["The free electrons' plasma energy is 3.41 eV (2.8 along a, 3.6 along b and 3.8 along c). The plasmon is given for light polarised along c, where the crystal conducts best. That polarisation's ε₁ first rises through zero at 1.63 eV, but with an ε₂ of 18 that is too damped to count as a plasmon. The lowest zero that is sharp, or has little loss, is the plasmon at 18.48 eV.", "For light polarised along c, the ε₂ of the transitions between bands is already over 1 at 0.3 eV, the lowest energy that is looked at, so no onset is given. A clear window, in which it stays under 1 just above the plasmon, is looked for only where the plasmon lies under 5 eV.", "The absorption of a small sphere of it in water has no strong, clear peak between 0.5 and 5 eV, but rises to 45 μm² per μm³ by 5 eV. The sphere's plasmon needs ε₁ near −3.5 and a small ε₂.", "From 0.38 eV to 1.62 eV, ε₁ is negative for one polarisation and positive for another, and that is the widest of several such stretches. But to count as hyperbolic it has to be larger in size than ε₂ in both, and no such range is 0.05 eV wide. Within that stretch it comes nearest at 0.72 eV, where ε is 11 + 51i along a, −10 + 45i along b and −9.4 + 48i along c."]}, "run_times": {"this_property": ["Our DFT code, r²SCAN single point with independent-particle optics (20 atoms, 256 k-points, 139 empty bands): 38 min on 16 vCPUs (AMD EPYC)."]}}